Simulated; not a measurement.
{"formula": "Y2NiAlO6", "space_group": "P2_1/c", "property": "surface energy and band edges", "of": {"face": "(1 1 -3)", "termination": "O, with 4 O at 1.06 Å and Y at 1.86 Å beneath it as cut"}, "method": {"name": "r²SCAN+U (U = 2.4 eV on Ni) on a slab", "program": "dft"}, "notes": ["The cut isn't flat, but goes round some atoms.", "In the slab, the orbitals that have a U started from the crystal's own filling. The free atoms were slightly shaken. The outer ions' other fillings weren't searched, and one may lie lower.", "The slab is bare and stoichiometric. A learned potential (PET-OMat) chose its cut and starting positions, from which r²SCAN+U relaxed it.", "The remaining notes are on the crystal's structure and ground state.", "In our tests on oxides, the gap in r²SCAN with a U missed measured ones by 0.5 eV on average, and was about as often too wide as too narrow.", "r²SCAN+U can choose the wrong magnetic order, or give one to a crystal that really has none."], "caution": "Some of these results are doubtful; see the notes after them.", "structure": {"cell": {"a": 5.183, "b": 5.545, "c": 8.946, "beta": 125.41}, "sites": [["Y", "4e", 0.2316, 0.0727, 0.7492], ["Ni", "2a", 0, 0, 0], ["Al", "2d", 0.5, 0, 0.5], ["O", "4e", 0.1615, 0.1825, 0.452], ["O", "4e", 0.2569, 0.6974, 0.4528], ["O", "4e", 0.3445, 0.0248, 0.2491]], "relaxed_in": "r²SCAN+U (U = 2.4 eV on Ni)", "starting_structure": "a calculated one from the Alexandria database", "slab": {"atoms": 80, "thickness_A": 10.5, "surface_cell": {"a": 7.59, "b": 10.52, "gamma": 87.2}}}, "values": {"surface_energy_J_per_m2": null, "ionisation_energy_eV": null, "electron_affinity_eV": null}, "ground_state": {"method": "r²SCAN+U", "program": "dft", "energy_above_hull_meV_per_atom": 32, "magnetic_order": "ferromagnetic", "kind_of_order_is_decided_in_this_method": false}, "notes_on_the_results": {"notes": ["The slab, or the cell that it's set against, may not have kept the crystal's state of spins and orbitals. So its figures are unreliable, and none is given as a value.", "The cut breaks 17.5 Y–O (2.31 to 2.54 Å), 7.5 Al–O (1.90 to 1.99 Å) and 7.5 Ni–O (1.95 to 2.10 Å) bonds per nm², for the two new faces together.", "The remaining notes are on the crystal's structure and ground state.", "The magnetic order is undecided, since the lowest states are too close to rank with confidence.", "The gap depends on the order: in r²SCAN+U and on the same k-points, another state, with opposed spins and no net moment, has a gap that is 0.19 eV wider."], "on_the_method": {"known_error": "None applies, since it gives no value."}}, "run_times": {"this_property": ["The learned potential PET-OMat, first guess at the structure, which DFT may not use (20 atoms): 15 s on 4 vCPUs (AMD EPYC).", "The learned potential PET-OMat, screening and relaxations of candidate slabs, 4 runs: from 89 s (at most 96 atoms, 1 face) to 3.8 min (at most 96 atoms, 14 faces) on 16 vCPUs, summing to 9.0 min.", "r²SCAN+U relaxation in a fixed cell, 8 runs (spin-polarised): from 29 s (20 atoms, 156 k-points, 5 steps) to 5.3 min (120 atoms, 12 k-points, cell with vacuum, 6 steps) on 16 vCPUs, summing to 19 min.", "r²SCAN+U single point, 15 runs (spin-polarised): from 10 s (20 atoms, 168 k-points) to 5.5 min (60 atoms, 110 k-points, cell with vacuum) on 16 vCPUs, summing to 22 min.", "r²SCAN+U single point with band energies, 3 runs (spin-polarised): from 6 s (20 atoms, 96 k-points, bands at 1 k-point) to 5.3 min (120 atoms, 18 k-points, bands at 22 k-points, cell with vacuum) on 16 vCPUs (AMD EPYC), summing to 7.0 min.", "r²SCAN+U single point with band energies (20 atoms, 36 k-points, bands at 1 k-point, spin-polarised): 8 s on 4 vCPUs (AMD EPYC).", "HSE06 single point with band energies (20 atoms, 36 k-points, bands at 5 k-points, spin-polarised): 56 s on 16 vCPUs (Intel Xeon).", "HSE06 single point (40 atoms, 12 k-points, spin-polarised, cell with vacuum): 24 min on 16 vCPUs (AMD EPYC).", "HSE06 single point (80 atoms, 6 k-points, spin-polarised, cell with vacuum): 54 min on 32 vCPUs (AMD EPYC).", "Together these used 51 vCPU-hours.", "These runs were for 4 cuts of its faces together."]}}